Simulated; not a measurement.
{"formula": "InWO2", "space_group": "C2/m", "property": "Bader charges", "method": {"name": "r²SCAN+U (U = 3 eV on W), with Bader's analysis of the density", "program": "our DFT code", "known_error": "In our tests on over 100 crystals, our DFT code's and VASP's mean charges of an element differed by 0.01 e in the median, and by about 0.3 e at most, in perchlorates, where our DFT code's match a calculation with all the electrons."}, "notes": ["A Bader charge is not an oxidation state: in a salt it's usually smaller, and in an alloy it also counts how the atoms share the space.", "Our own script averages the atoms' charges, and gives any maximum of the density on a bond between two like atoms of a non-metal or metalloid to those atoms.", "Electrons between the atoms, as in an electride, count as an atom's unless the density has a maximum there.", "The values leave out spin–orbit coupling.", "The remaining notes are on the crystal's structure and ground state.", "The magnetic orders were compared without spin–orbit coupling, which is strong on W, and can change which is lowest.", "r²SCAN+U can choose the wrong magnetic order, or give one to a crystal that really has none."], "caution": "The crystal's structure or ground state is in some doubt; see the notes after the results.", "values": {"mean_charges_e": {"In": 0.61, "W": 2.03, "O": -1.32}, "mean_basin_volumes_Å3": {"In": 22.3, "W": 13.0, "O": 11.9}}, "structure": {"cell": {"a": 5.269, "b": 3.319, "c": 6.947, "beta": 103.09}, "sites": [["In", "2a", 0, 0, 0], ["W", "2d", 0, 0.5, 0.5], ["O", "4i", 0.1034, 0, 0.3409]], "relaxed_in": "r²SCAN+U (U = 3 eV on W)", "starting_structure": "a calculated one from the Alexandria database"}, "ground_state": {"method": "r²SCAN+U", "program": "our DFT code", "energy_above_hull_meV_per_atom": 268, "magnetic_order": "antiferromagnetic"}, "notes_on_the_results": {"notes": ["The remaining notes are on the crystal's structure and ground state.", "The crystal's relaxation began in space group R-3m with 4 atoms in the primitive cell, and didn't keep that symmetry.", "The lowest calculated mixture of competing phases rests on the fitted energy of W, with which that metal's compounds are usually off by 0.1 eV for each of its atoms, and seldom by over 0.3. Alloys and other metal-rich compounds of W are left out in r²SCAN+U, and one of them might lower the mixture.", "Against the structure on which the magnetic orders were first compared, the lowest one's relaxation strains the crystal by up to 7.5% and shifts atoms by up to 0.12 Å.", "The crystal comes out as a metal with its U, which suits insulators: a U favours moments, and an order of charges or orbitals that would open a gap can be missed.", "A U works against bonds between atoms of Mo or W, and favours moments in their place: in our tests with r²SCAN, it removed the pairs of MoO₂'s measured structure, and took the real La₂Mo₂O₇ from 9 to 67 meV per atom above the hull. Here such atoms have moments and lie near enough to bond, so those moments, the structure and any gap may be false, and the crystal may seem more stable than it is."]}, "run_times": {"this_property": ["Our DFT code, r²SCAN+U single point with Bader charges (8 atoms, 1,600 k-points, spin-polarised): 56 s on 16 vCPUs (AMD EPYC)."]}}